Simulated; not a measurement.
{"formula": "RhPd3", "space_group": "I4/mmm", "property": "magnetic ground state among collinear orders", "method": {"name": "r²SCAN", "program": "dft", "known_error": "On metals with no moment on V to Ni or in an f shell in our tests, it told rightly whether a magnet has a net moment or is an antiferromagnet in 4 of 7, gave moments to 7 of 18 that have no magnetic order, and made weak magnets' moments several times too large. Its competing phases and elements may have used any of our builds. Put on one zero, their energies agreed within 0.13 meV per atom in nine of ten, but about one magnetic run in fifty ended in another state."}, "notes": ["The moments are spins alone, and a site's is that within a sphere whose radius is about 0.4 of its atom's shortest bond.", "A label such as Pd1 counts that element's sites, in the structure's order.", "r²SCAN can give a metal moments that are too large, or that the real one lacks, and can choose the wrong order."], "caution": "Some of these results are doubtful; see the notes after them.", "values": {"magnetic_order": "ferromagnetic", "kind_of_order_is_decided_in_this_method": true, "net_moment_μB_per_formula_unit": 2.6, "magnetisation_T": 0.51, "site_moments_μB": {"Rh": 1.31, "Pd1": 0.41, "Pd2": 0.49}, "spin_polarisation_at_fermi_level_percent": -44, "list_of_orders": [{"order": "parallel spins", "energy_meV_per_magnetic_atom": 0}, {"order": "spins opposed in half of the Rh–Rh pairs at 3.87 Å, half at 4.79 Å and half at 5.48 Å (0.8 μB on Rh and 0.1 μB on Pd)", "energy_meV_per_magnetic_atom": 116}, {"order": "spins opposed in none of the Rh–Rh pairs at 3.87 Å, all at 4.79 Å and none at 5.48 Å (0.8 μB on Rh and no moment on Pd)", "energy_meV_per_magnetic_atom": 132}, {"order": "spins opposed in all of the Rh–Rh pairs at 3.87 Å, half at 4.79 Å and none at 5.48 Å (0.7 μB on Rh and no moment on Pd)", "energy_meV_per_magnetic_atom": 133}]}, "structure": {"cell": {"a": 3.875, "c": 7.867}, "sites": [["Rh", "2a", 0, 0, 0], ["Pd", "2b", 0, 0, 0.5], ["Pd", "4d", 0, 0.5, 0.25]], "relaxed_in": "r²SCAN", "starting_structure": "a calculated one from the Materials Project"}, "ground_state": {"method": "r²SCAN", "program": "dft", "energy_above_hull_meV_per_atom": 58}, "notes_on_the_results": {"notes": ["By their coarse meshes of k-points, the list's energies can be several meV off.", "The polarisation is averaged over about 0.1 eV, and is negative since it favours the minority spin.", "Learned potentials relaxed some other structures of this formula and put them higher, and DFT didn't calculate them, so one may still be lower.", "This is the lowest state found from 12 collinear starts. The list's distances and energies, per Rh, are from rougher runs with fewer k-points, on the structure relaxed from parallel spins. With the two compared states relaxed and with the full k-points, the best other state (spins opposed in none of the pairs at 3.87 Å, all at 4.79 Å and none at 5.48 Å) lies 113 meV per Rh higher. The list leaves out further states, from +145 up.", "The ground state leaves out spin–orbit coupling, which is strong on Rh, and can change or remove the moments, and with them the order and any gap."]}}